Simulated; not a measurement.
{"formula": "LiSrTlSn", "space_group": "R3m", "property": "relaxed structure and formation energy", "method": {"name": "r²SCAN", "program": "our DFT code", "known_error": "On alloys and other crystals with few anions or none in our tests, it missed measured formation enthalpies by 0.05 eV per atom and volumes by 1.5% on average. Its competing phases and elements may have used any of our builds. Put on one zero, their energies agreed within 0.13 meV per atom in nine of ten, but about one magnetic run in fifty ended in another state."}, "notes": ["A learned potential took the relaxation's first steps, and DFT finished it. No distortion of lower symmetry was looked for, except any that an order of spins or orbitals brings, so the crystal may be unstable against one.", "The values with spin–orbit coupling rest on a further run, with no atom moved. All the others leave it out. In our tests on six compounds, our DFT code and VASP differed by 0.01 eV per atom on average in the coupling's effect on the formation energy.", "The hull is built from a list of measured and predicted phases of these elements, in the same method. Most of those were relaxed by a learned potential and then loosely by DFT, which in a few left the potential's cell as it was.", "Without spin–orbit coupling, which lowers free atoms of Tl, Pb, Bi and Po, the cohesive energy is too high.", "The states at the Fermi level are averaged over about 0.1 eV.", "Our list of phases has no other structure of this formula, so none was compared.", "r²SCAN puts grey tin, the reference for Sn, about 0.1 eV per atom too far below white tin, the metal (against the real difference in Mehl et al., arXiv:2010.07168). So a metal's formation energy can be about 0.1 eV too high for each Sn atom, as our fit to measured intermetallics also finds, with a wide scatter. That changes its energy above the hull only where elemental Sn is a competing phase."], "structure": {"cell": {"a": 4.807, "c": 17.122}, "sites": [["Li", "3a", 0, 0, 0], ["Sr", "3a", 0, 0, 0.4866], ["Tl", "3a", 0, 0, 0.2716], ["Sn", "3a", 0, 0, 0.6978]], "relaxed_in": "r²SCAN", "before_relaxation": {"source": "a calculated one from the Alexandria database", "space_group": "R3m", "cell": {"a": 4.863, "c": 16.968}, "sites": [["Li", "3a", 0, 0, 0], ["Sr", "3a", 0, 0, 0.4844], ["Tl", "3a", 0, 0, 0.2681], ["Sn", "3a", 0, 0, 0.6976]]}}, "values": {"formation_energy_eV_per_atom": -0.539, "energy_above_hull_meV_per_atom": 0, "cohesive_energy_eV_per_atom": 2.72, "band_gap_eV": 0.0, "states_at_fermi_level_per_eV_per_atom": 0.22, "unenhanced_sommerfeld_coefficient_mJ_per_K2_per_mol_of_atoms": 0.52, "density_g_per_cm3": 6.07, "volume_Å3_per_atom": 28.55, "magnetic_order": "none", "formation_energy_with_spin_orbit_eV_per_atom": -0.558, "band_gap_with_spin_orbit_eV": 0.0, "states_at_fermi_level_with_spin_orbit_per_eV_per_atom": 0.22, "dimensions_of_bonding": 3, "is_polar": true, "nearest_neighbours_Å": {"Li–Sn": 2.83, "Li–Tl": 2.97, "Sr–Tl": 3.44}, "neighbours": {"Li": "3 Sn at 2.83 Å, 3 Tl at 2.97 Å and 3 Sr at 3.82 Å", "Sr": "4 Tl (3 at 3.44 and 1 at 3.68 Å), 4 Sn (3 at 3.47 and 1 at 3.62 Å) and 3 Li at 3.82 Å", "Tl": "3 Li at 2.97 Å, 3 Sn at 3.20 Å and 4 Sr (3 at 3.44 and 1 at 3.68 Å)", "Sn": "3 Li at 2.83 Å, 3 Tl at 3.20 Å and 4 Sr (3 at 3.47 and 1 at 3.62 Å)"}, "lowest_mixture_of_other_formulas": [{"formula": "SrTl2", "space_group": "P6_3/mmc", "share_of_atoms": 0.375, "formation_energy_eV_per_atom": -0.447, "structure_is_from": "the Materials Project"}, {"formula": "Li13Sn5", "space_group": "P-3m1", "share_of_atoms": 0.281, "formation_energy_eV_per_atom": -0.439, "structure_is_from": "the Materials Project"}, {"formula": "LiSr2Sn3", "space_group": "Pnnm", "share_of_atoms": 0.281, "formation_energy_eV_per_atom": -0.671, "structure_is_by_analogy": true}, {"formula": "SrSn", "space_group": "Cmcm", "share_of_atoms": 0.062, "formation_energy_eV_per_atom": -0.795, "structure_is_from": "the Materials Project"}], "energy_above_that_mixture_meV_per_atom": -10}, "notes_on_the_results": {"notes": ["The formation energy is relative to bcc Li, fcc Sr (ferromagnetic in r²SCAN, unlike the real metal; the moments lower that metal by about 8 meV per Sr atom), hcp Tl and grey Sn.", "No moments survive from a start with parallel spins.", "It has no gap, as the valence and conduction bands overlap, by at least 0.46 eV.", "With spin–orbit coupling it has no gap, as the valence and conduction bands overlap by at least 0.61 eV. Without it there is none, as they overlap by at least 0.46 eV. The two overlaps come from different k-points, so a change in them needn't all be the coupling's."]}, "run_times": {"relaxation_and_ground_state": ["The learned potential PET-MAD, first guess at the structure, which DFT may not use (4 atoms): 13 s on 4 vCPUs (Intel Xeon).", "Our DFT code, r²SCAN single point, 3 runs (4 atoms): from 3 s (320 k-points, light settings) to 5 s (108 k-points, spin-polarised) on 4 vCPUs (AMD EPYC), summing to 12 s.", "Our DFT code, r²SCAN relaxation, 2 runs (4 atoms): 7 s (196 k-points, 6 steps) and 7 s (320 k-points, 5 steps) on 4 vCPUs (AMD EPYC).", "Our DFT code, r²SCAN relaxation (4 atoms, 1,936 k-points, 4 steps): 15 s on 16 vCPUs (Intel Xeon).", "Our DFT code, r²SCAN single point with band energies, 3 runs (4 atoms, 448 k-points): from 4 s (bands at 26 k-points) to 17 s (bands at 196 k-points) on 4 vCPUs (AMD EPYC), summing to 26 s.", "Our DFT code, r²SCAN single point with band energies (4 atoms, 448 k-points, bands at 656 k-points): 9 s on 16 vCPUs (Intel Xeon).", "Our DFT code, r²SCAN single point with density of states (4 atoms, 1,600 k-points): 13 s on 4 vCPUs (AMD EPYC).", "Our DFT code, r²SCAN+SOC single point with density of states (4 atoms, 1,600 k-points): 14 s on 16 vCPUs (AMD EPYC).", "Our DFT code, r²SCAN+SOC single point with band energies (4 atoms, 1,600 k-points, bands at 12 k-points): 15 s on 16 vCPUs (Intel Xeon).", "Together these used 19 vCPU-minutes."]}}